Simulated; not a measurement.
{"material": "amorphous Sn₅₉Al₂₂W₁₉ oxide", "nominal_atomic_percent": {"Al": 7.14, "O": 67.53, "Sn": 19.16, "W": 6.17}, "how_its_cells_were_made": "The learned potential PET-MAD-S 1.6 cooled 6 melts of about 99 atoms (starting temperature 3100 to 3800 K) at 69 to 83 K/ps, with its pressure corrected to DFT's, to 45% of their starting temperature, and then to 300 K in a few ps. VASP, in r²SCAN+rVV10 without spin, then relaxed each glass's atoms and volume at 0 K. Springs kept the hot anions from pairing. So fast a quench leaves more disorder than a real glass has, and the composition may really crystallise or unmix.", "cell": "Number 5 of 6. One cell's values scatter about the glass's.", "atoms_in_the_cell": {"Al": 8, "O": 68, "Sn": 19, "W": 6}, "structure": {"method": "A learned potential's quench, last relaxed in r²SCAN+rVV10 by our DFT code.", "cubic_cell_side_angstrom": 10.836, "positions_angstrom": {"Al": [[8.13, 8.49, 6.34], [6.63, 0.36, 5.33], [9.53, 7.75, 1.63], [4.47, 10.07, 3.1], [0.05, 2.88, 0.91], [9.44, 3.73, 8.94], [2.16, 10.2, 4.91], [3.31, 6.71, 9.98]], "O": [[1.48, 6.73, 10.33], [0.87, 0.03, 6.02], [3.95, 7.76, 8.63], [10.34, 8.61, 9.12], [9.3, 4.55, 4.97], [5.04, 10.04, 8.4], [8.0, 3.76, 7.95], [8.05, 10.11, 5.32], [10.07, 8.79, 6.05], [2.81, 9.22, 6.25], [3.89, 1.19, 6.89], [8.74, 9.12, 0.48], [1.25, 7.12, 5.05], [6.54, 1.15, 6.82], [4.44, 0.61, 10.38], [0.3, 8.62, 1.5], [6.85, 1.52, 3.91], [6.48, 5.21, 5.59], [10.25, 0.13, 8.05], [3.56, 8.12, 0.22], [10.23, 2.86, 7.43], [6.29, 5.43, 0.62], [1.92, 10.36, 8.83], [8.24, 7.42, 4.75], [3.61, 5.3, 0.29], [9.56, 1.76, 4.94], [4.48, 2.85, 4.81], [5.75, 4.55, 3.25], [8.56, 4.27, 10.46], [8.27, 5.21, 2.5], [1.06, 4.29, 1.36], [1.9, 2.42, 7.64], [10.57, 2.79, 9.98], [6.23, 8.16, 6.42], [2.38, 10.4, 0.92], [5.4, 8.96, 2.16], [0.39, 5.07, 6.26], [6.73, 2.7, 1.5], [2.3, 6.67, 2.05], [2.29, 2.35, 10.16], [1.09, 1.68, 1.7], [9.69, 6.69, 0.19], [3.81, 6.53, 6.07], [3.13, 9.06, 3.72], [8.85, 6.77, 7.0], [10.48, 0.27, 10.63], [5.16, 2.92, 8.88], [4.47, 0.82, 2.4], [7.08, 0.03, 1.48], [7.73, 7.71, 2.17], [3.72, 3.17, 1.75], [3.0, 4.8, 3.62], [5.17, 6.99, 4.01], [5.28, 10.15, 4.69], [10.37, 5.27, 8.81], [6.23, 8.73, 10.43], [1.17, 2.86, 5.12], [2.8, 0.95, 4.48], [7.85, 9.09, 8.1], [7.59, 0.77, 9.66], [9.57, 0.01, 2.84], [3.28, 4.09, 6.42], [1.06, 7.36, 7.81], [2.82, 5.33, 8.67], [10.29, 7.02, 3.17], [0.8, 9.86, 3.73], [9.33, 2.82, 1.74], [6.4, 6.33, 8.74]], "Sn": [[8.2, 1.39, 2.41], [5.29, 2.59, 2.99], [4.56, 5.02, 4.91], [2.08, 5.95, 6.82], [1.31, 7.91, 3.18], [9.97, 10.57, 4.91], [3.14, 1.41, 0.91], [0.77, 9.34, 7.45], [3.31, 3.42, 8.73], [10.07, 6.57, 5.25], [3.57, 9.65, 9.86], [7.38, 5.44, 7.34], [0.77, 1.29, 9.04], [5.95, 8.22, 8.44], [8.96, 10.18, 9.47], [5.88, 1.04, 8.65], [0.45, 10.59, 1.56], [7.01, 6.27, 3.71], [4.47, 8.35, 5.44]], "W": [[10.75, 6.84, 9.58], [6.9, 9.1, 1.17], [2.68, 4.93, 1.81], [10.35, 3.25, 5.71], [7.54, 4.37, 1.06], [2.96, 2.17, 5.83]]}}, "density": {"method": "The volume that VASP's r²SCAN+rVV10 gave after the learned potential's quench.", "known_error": "It was 4% from the measured density (root mean square) in 45 oxide glasses and dense films.", "g_per_cm3": 6.09}, "thermal_conductivity": {"method": "Calculated by the harmonic theory of Allen and Feldman, in r²SCAN+rVV10 without spin, by our plane-wave PAW DFT code. That relaxed the cell's atoms again at its volume, to 0.003 eV/Å, and found its force constants by perturbation theory, at 500 eV and Γ. They were interpolated to 4×4×4 wavevectors, with the long-ranged forces of the Born charges. A mode's diffusivity sums its couplings to the others by the heat flux, and we gave that sum's delta function a Gaussian's standard deviation of 1.2 meV, which is four spacings of the lower half of the modes. The modes have Bose–Einstein statistics, and the structure is frozen at every temperature. Anharmonicity, the long free paths of sound waves, any electrons' heat and a film's interfaces are left out.", "known_error": "It usually reads low, and it failed its check on films. For about 55 bulk oxide glasses at room temperature, it gave a median 0.8 of the measured value, and 0.65 to 1.1 for eight in ten. About a quarter of those were measured as diffusivities, which we multiplied by our own heat capacities. For 19 oxide and nitride films the median was 0.8 too, but that range was 0.5 to 1.6, and it predicted the changes between one laboratory's films no better than assuming none. In–Zn and In–Ga–Zn oxides read 0.45 to 0.75, and no oxide of Hf or Zr could be checked. Other temperatures are nearly unchecked, and the cold values can be much lower still, as Si₃N₄'s was at 100 K.", "at_300_k_w_per_m_k": 0.707, "along_x_y_and_z_at_300_k_w_per_m_k": [0.715, 0.723, 0.682], "by_temperature_w_per_m_k": {"100 K": 0.37, "150 K": 0.5, "200 K": 0.592, "250 K": 0.659, "300 K": 0.707, "400 K": 0.768, "500 K": 0.803, "600 K": 0.825}}, "dielectric_response": {"method": "Perturbation theory in r²SCAN+rVV10 by our DFT code, on a shifted 2×2×2 mesh, with the ions' part from the harmonic modes at Γ. One soft mode can dominate that part in a cell.", "known_error": "These weren't themselves checked against measurements. In 356 oxide cells both constants were a median 2% above those of a method in VASP, whose static constant erred by about 25% against measured oxides. That one was 1.6 to 1.8 times too high for five of nine films with much La or Zr, and only 0.4 to 0.6 of the four highest measured constants, those of Nb₂O₅, SrTa₂O₆, LaLuO₃ and a bismuth borate.", "electronic_dielectric_constant": 3.94, "static_dielectric_constant": 12.0, "mean_born_charges_e": {"Al": 3.17, "O": -2.0, "Sn": 4.17, "W": 5.25}}, "run_times": ["r²SCAN+rVV10 relaxation, perturbation theory with a field and Allen–Feldman sums in our DFT code (101 atoms): 534 s on 16 vCPUs (AMD EPYC)."]}